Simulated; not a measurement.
{"material": "amorphous Si₄₁H₃₂C₂₇ at 2.045 g/cm³", "nominal_atomic_percent": {"C": 27.0, "H": 32.0, "Si": 41.0}, "how_its_cells_were_made": "Learned potentials (NEPs) cooled 6 melts of about 129 atoms (starting temperature 3100 to 3500 K) at 6.7 to 29 K/ps, at the stated density. Of several coolings of each, the amorphous one of lowest energy was annealed by the learned potential PET-MAD. The amorphous ones were 1 from NEP89 and 5 from the NEP fitted to PBEsol. VASP, in r²SCAN+rVV10 without spin, then relaxed each glass's atoms at 0 K. Springs hindered gas molecules from forming while it was hot. The density is an input. So fast a quench leaves far more dangling bonds than a real film has, and the composition may really crystallise or unmix.", "caution": "Some of these results are doubtful; see the notes after them.", "remarks": ["Some of these results are doubtful; see the notes after them."], "cell": "Number 3 of 6. One cell's values scatter about the glass's.", "atoms_in_the_cell": {"C": 35, "H": 42, "Si": 53}, "structure": {"method": "A learned potential's quench, last relaxed in r²SCAN+rVV10 by our DFT code.", "cubic_cell_side_angstrom": 11.658, "positions_angstrom": {"C": [[0.48, 3.44, 8.61], [8.45, 2.32, 6.86], [6.4, 0.38, 5.8], [2.31, 8.91, 7.87], [5.74, 3.35, 5.73], [9.69, 10.09, 10.29], [10.4, 1.3, 9.16], [5.39, 0.87, 10.91], [3.66, 5.24, 4.45], [4.26, 11.09, 7.22], [6.41, 11.32, 1.87], [3.71, 11.14, 4.15], [6.84, 4.84, 8.19], [3.11, 10.66, 10.05], [3.58, 4.46, 7.79], [1.17, 4.67, 5.97], [5.06, 4.13, 10.56], [2.83, 2.23, 10.24], [6.71, 2.92, 1.32], [1.84, 2.57, 3.65], [11.46, 1.99, 6.09], [0.59, 8.37, 10.33], [1.31, 0.27, 8.2], [7.5, 0.02, 8.58], [7.81, 1.71, 3.89], [0.76, 11.44, 11.17], [3.26, 0.47, 1.16], [0.95, 5.48, 3.06], [9.62, 11.5, 6.35], [10.97, 8.98, 7.53], [2.92, 1.97, 6.07], [4.83, 1.76, 3.37], [5.42, 2.17, 8.17], [1.27, 10.91, 5.77], [3.6, 3.87, 1.56]], "H": [[8.34, 7.12, 7.96], [4.69, 7.86, 4.37], [2.11, 4.86, 10.12], [6.36, 7.06, 6.59], [8.96, 5.65, 9.83], [6.32, 8.76, 0.36], [0.21, 2.36, 11.1], [8.26, 9.09, 6.77], [11.0, 0.17, 3.97], [2.56, 6.58, 9.29], [10.17, 3.88, 10.75], [4.91, 6.54, 9.17], [2.82, 5.84, 11.45], [1.66, 9.2, 3.5], [9.85, 7.52, 9.54], [5.21, 6.45, 2.57], [10.25, 10.39, 1.27], [5.61, 9.44, 5.22], [3.02, 7.4, 2.66], [0.65, 4.82, 0.43], [0.52, 8.68, 1.4], [6.4, 5.73, 4.47], [6.96, 5.47, 0.52], [4.91, 8.94, 8.87], [1.03, 10.52, 2.13], [7.21, 8.81, 2.56], [4.8, 10.03, 0.32], [10.27, 5.22, 1.61], [9.92, 0.77, 0.05], [4.45, 8.08, 6.52], [7.41, 8.79, 9.25], [9.73, 3.77, 4.8], [4.93, 6.19, 0.61], [8.18, 4.4, 3.14], [8.16, 10.64, 3.94], [8.31, 5.74, 6.01], [8.88, 3.39, 9.06], [9.04, 0.21, 2.09], [9.41, 2.75, 1.86], [2.32, 9.3, 0.54], [9.93, 9.11, 5.04], [11.28, 2.87, 1.92]], "Si": [[7.06, 0.31, 10.38], [11.27, 0.27, 5.43], [4.72, 2.32, 9.96], [2.0, 0.49, 9.9], [0.91, 10.1, 7.42], [0.02, 5.69, 1.46], [2.49, 4.34, 3.14], [7.86, 0.09, 2.98], [0.89, 2.14, 2.07], [11.45, 7.84, 0.41], [10.62, 0.06, 10.61], [4.28, 2.95, 6.89], [5.87, 0.46, 7.59], [10.65, 8.77, 9.4], [1.54, 7.56, 8.89], [8.16, 3.02, 2.59], [9.04, 0.88, 7.94], [5.08, 5.08, 8.9], [6.81, 3.22, 7.26], [11.59, 7.11, 7.16], [3.77, 9.85, 8.53], [11.45, 4.66, 7.3], [9.59, 9.63, 6.4], [1.34, 2.86, 5.44], [7.16, 9.58, 1.27], [11.0, 2.89, 10.02], [2.86, 5.5, 6.24], [7.47, 6.25, 7.14], [4.03, 5.09, 0.2], [7.94, 10.12, 9.64], [2.97, 8.06, 6.3], [2.77, 2.34, 0.61], [2.33, 9.86, 4.64], [0.54, 5.92, 4.74], [1.68, 9.79, 10.94], [2.59, 0.32, 6.83], [4.11, 6.82, 3.49], [0.14, 1.67, 7.92], [9.97, 3.2, 6.16], [6.74, 4.16, 11.51], [5.44, 4.6, 4.4], [6.09, 1.84, 4.69], [8.21, 0.91, 5.57], [9.52, 9.39, 0.43], [6.6, 1.17, 0.69], [5.19, 3.31, 2.41], [3.25, 1.45, 4.27], [1.37, 0.04, 1.3], [5.04, 10.78, 5.5], [8.06, 4.49, 9.59], [4.18, 11.24, 11.42], [4.57, 0.1, 2.54], [2.23, 3.76, 9.17]]}}, "density": {"method": "It's an input.", "g_per_cm3": 2.05}, "pressure": {"method": "The static pressure at that density, in r²SCAN+rVV10 by our DFT code.", "known_error": "It was within 1.5 GPa of VASP's in 19 films. It depends on the quench, and isn't a prediction of a deposited film's stress.", "gpa": -2.1}, "thermal_conductivity": {"method": "Calculated by the harmonic theory of Allen and Feldman, in r²SCAN+rVV10 without spin, by our plane-wave PAW DFT code. That relaxed the cell's atoms again at its volume, to 0.003 eV/Å, and found its force constants by perturbation theory, at 500 eV and the k-point (¼, ¼, ¼). They were interpolated to 4×4×4 wavevectors, with the long-ranged forces of the Born charges. A mode's diffusivity sums its couplings to the others by the heat flux, and we gave that sum's delta function a Gaussian's standard deviation of 1.6 meV, which is four spacings of the lower half of the modes. The modes have Bose–Einstein statistics, and the structure is frozen at every temperature. Anharmonicity, the long free paths of sound waves, any electrons' heat and a film's interfaces are left out.", "known_error": "It failed its check, and can read far too low. For 17 films of silicon nitride, silicon and carbon at room temperature, it gave a median 0.7 of the measured value, and 0.4 to 1.0 for eight in ten. It told them apart no better than one constant does. Hydrogenated silicon came out at a third of the measured value, and a bulk diamond-like carbon at under a tenth. Three carbon films read 0.8 to 1.5 at room temperature, and 0.4 to 0.9 at 100 K.", "at_300_k_w_per_m_k": 0.64, "along_x_y_and_z_at_300_k_w_per_m_k": [0.676, 0.452, 0.792], "by_temperature_w_per_m_k": {"100 K": 0.27, "150 K": 0.406, "200 K": 0.506, "250 K": 0.582, "300 K": 0.64, "400 K": 0.717, "500 K": 0.763, "600 K": 0.792}}, "dielectric_response": {"method": "Perturbation theory in r²SCAN+rVV10 by our DFT code, on a shifted 2×2×2 mesh, with the ions' part from the harmonic modes at Γ. One soft mode can dominate that part in a cell.", "known_error": "These weren't checked against measurements, and defect levels in a quenched cell's gap can inflate them. In 16 cells the electronic constant was a median 7% above that of a method in VASP, and the static one 11%.", "electronic_dielectric_constant": 5.56, "static_dielectric_constant": 7.78, "mean_born_charges_e": {"C": -2.4, "H": -0.48, "Si": 1.96}}, "notes_on_the_results": {"caution": ["Some or all of this glass's cells have partly unmixed, into domains about as wide as a cell. So the values can depend on the cell's size, and needn't be a uniform glass's."], "remarks": ["The cells together hold free molecules, which a real film might lose: 2 CH4."]}, "run_times": ["r²SCAN+rVV10 relaxation, perturbation theory with a field and Allen–Feldman sums in our DFT code (130 atoms): 1,683 s on 16 vCPUs (AMD EPYC)."]}